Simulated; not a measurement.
{"formula": "LaRhAu", "space_group": "P2_1/c", "property": "orbital make-up of the electronic states", "method": {"name": "r²SCAN, with Löwdin's projections of the states", "program": "our DFT code", "known_error": "In our tests on 61 crystals, our DFT code and VASP agreed within 0.05 eV on a centre and 1 point on a share nine times in ten, but another choice of orbitals often changes a share by 10 to 60% of itself, and typically moves a centre by 0.1 eV, or by 0.3 for an early metal's d and 0.7 for a metal's p."}, "notes": ["Our DFT code projects the states on free atoms' orbitals, made orthogonal by Löwdin's method, and our own script averages over energy, so counts and shares are approximate.", "A shell's centre is the mean energy of the middle 80% of its filled states, over all its element's atoms, and its marks are the means around their 10% and 90% points. Its count includes its share of the bonds, so a formally empty shell has one too.", "Energies are from the Fermi level, and states are counted down to −12 eV, or −17 for La 5d. A shell may have gaps between its marks, so its centre is a mean and needn't be a level. Weight in a distant band can pull a mark far out, and the centre too.", "Densities of states are of both spins, and are converged to about 5%, except beside narrow peaks and in dips. Those at the Fermi level are averaged over about 0.1 eV, so beside a steep edge they take in its tail.", "The rest of the states lies in shells that aren't named, such as most elements' outer s, or in no orbital, as between the atoms. Most metals' empty p shells aren't projected on, so their neighbours' counts and shares take in part of that weight.", "The d shell of La is wide enough to take in part of the neighbours' states, so its weight in the filled states and at the Fermi level can be too high.", "The f shell of La is empty in the free atom, so its count is mixed in from other states, and its weight in the filled states and at the Fermi level depends much on the projection.", "These states are calculated without spin–orbit coupling, which would split Au 5d."], "values": {"filled_shells": {"La 5d": {"electrons_per_atom": 2.1, "centre_eV": -2.56, "lower_mark_eV": -5.3, "upper_mark_eV": -0.6}, "La 4f": {"electrons_per_atom": 0.2, "centre_eV": -1.93, "lower_mark_eV": -4.3, "upper_mark_eV": -0.6}, "Rh 4d": {"electrons_per_atom": 8.4, "centre_eV": -2.08, "lower_mark_eV": -3.9, "upper_mark_eV": -0.9}, "Au 5d": {"electrons_per_atom": 9.6, "centre_eV": -4.61, "lower_mark_eV": -5.5, "upper_mark_eV": -2.8}}, "states_at_the_fermi_level_per_eV_per_atom": 0.4, "mean_states_per_eV_per_atom_in_ranges_from_the_fermi_level": {"−1.5 to 0 eV": 0.9, "−0.3 to 0 eV": 0.4, "0 to 0.3 eV": 0.41, "0 to 1.5 eV": 0.58}, "shares_at_the_fermi_level_percent": {"Rh 4d": 32, "La 5d": 32, "Au 5d": 5, "La 4f": 3, "the rest": 28}, "states_at_the_fermi_level_per_eV_per_atom_of_its_element": {"La 5d": 0.38, "La 4f": 0.039, "Rh 4d": 0.38, "Au 5d": 0.058}}, "structure": {"cell": {"a": 6.74, "b": 5.28, "c": 7.854, "beta": 109.46}, "sites": [["La", "4e", 0.1923, 0.0878, 0.3812], ["Rh", "4e", 0.1713, 0.6421, 0.5262], ["Au", "4e", 0.4337, 0.5779, 0.3076]], "relaxed_in": "r²SCAN", "starting_structure": "a calculated one from the Alexandria database"}, "ground_state": {"method": "r²SCAN", "program": "our DFT code", "energy_above_hull_meV_per_atom": 63, "magnetic_order": "none"}, "notes_on_the_results": {"notes": ["Within 1.5 eV of the Fermi level the density of states, per eV and atom and averaged over about 0.1 eV, is highest (1.43) at −1.30 eV. Within 1.5 eV of the Fermi level it is lowest (0.36) at +0.10 eV."]}, "run_times": {"this_property": ["Our DFT code, r²SCAN single point with density of states (12 atoms, 210 k-points, 1,287-point k-mesh for the density of states): 48 s on 16 vCPUs (AMD EPYC)."]}}